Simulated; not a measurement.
{"formula": "Nb3SI6Br", "space_group": "P3m1", "property": "spin–orbit splittings at the band edges", "method": {"name": "r²SCAN with spin–orbit coupling", "program": "dft", "known_error": "In our tests on 11 semiconductors with no atom heavier than tellurium, r²SCAN's split-off energies were typically 5% under the measured ones (in Carrier and Wei, arXiv:cond-mat/0403409), while its gaps are usually too narrow, and its spin splittings have had only one test against measurement (Sakano et al., arXiv:1205.3005)."}, "notes": ["The bands, and so the gap, were made self-consistent with spin–orbit coupling, with no atom moved.", "Coordinates of k are in the reciprocal axes of the conventional cell."], "caution": "Some of these results are doubtful; see the notes after them.", "values": {"r²SCAN_gap_without_the_coupling_eV": 0.67, "r²SCAN_gap_with_the_coupling_eV": 0.59, "valence_top_at": "near k = (0, 0, 0.08)", "conduction_bottom_at": "Γ", "valence_spin_splitting_meV": 31, "valence_spin_splitting_coefficient_α_eV_Å": 0.21, "conduction_spin_splitting_meV": 0, "conduction_spin_splitting_coefficient_α_eV_Å": 0.07}, "structure": {"cell": {"a": 7.52, "c": 6.791}, "sites": [["Nb", "3d", 0.1311, 0.8689, 0], ["S", "1a", 0, 0, 0.2489], ["I", "3d", 0.5023, 0.4977, 0.2333], ["I", "3d", 0.8304, 0.1696, 0.7256], ["Br", "1b", "1/3", "2/3", 0.8113]], "relaxed_in": "r²SCAN+rVV10", "starting_structure": "a calculated one, made by putting other elements into a structure from the Materials Project or the Crystallography Open Database and relaxing it with the learned potential PET-OMat"}, "ground_state": {"method": "r²SCAN+rVV10", "program": "dft", "energy_above_hull_meV_per_atom": 18, "magnetic_order": "none"}, "notes_on_the_results": {"notes": ["r²SCAN's gap with the coupling, 0.59 eV, is well under HSE06's with spin–orbit coupling, 1.12, which can make the spin splittings many times too large.", "Without the coupling, neither edge is a threefold level that lies clear of the other bands, so no split-off energy is given.", "Spins at the valence edge: the band's two branches lie 31 meV apart. The edge lies 0.077 Å⁻¹ from Γ, where time reversal makes them meet, and 11 meV higher than the band there. Near Γ they part by 2αk, with a linear coefficient α of 0.21 eV Å along [0 0 1] and next to nothing across it. The two branches carry next to no spin.", "Spins at the conduction edge: the band's two branches lie within 1 meV of each other. Near Γ they part by 2αk, with a linear coefficient α of 0.07 eV Å across [0 0 1] and next to nothing along it. The spins circle round the point at right angles to k, in Rashba's pattern. Their component along any one axis makes up at most 50% of their squared length, with each direction of k weighted by its splitting squared. Rashba's pattern makes up 100% of the spins' squared length, with the same weights.", "The remaining notes are on the crystal's structure and ground state.", "At its size, the gap in r²SCAN+rVV10 is typically 20 to 40% too narrow, by our tests, and can be under half the real one."]}, "run_times": {"this_property": ["r²SCAN single point, 2 runs (11 atoms): 17 s (36 k-points) and 27 s (150 k-points) on 4 vCPUs (Intel Xeon).", "r²SCAN single point with band energies, 2 runs (11 atoms, 80 k-points): 18 s (bands at 3 k-points) and 42 s (bands at 51 k-points) on 4 vCPUs (Intel Xeon).", "r²SCAN+SOC single point with band energies (11 atoms, 48 k-points, with a search for the band edges over many further k-points): 25 s on 16 vCPUs (AMD EPYC).", "Together these used 14 vCPU-minutes."]}}